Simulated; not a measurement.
{"formula": "CeFeSi2", "space_group": "P-1", "property": "orbital make-up of the electronic states", "method": {"name": "r²SCAN, with Löwdin's projections of the states", "program": "our DFT code", "known_error": "In our tests on 61 crystals, our DFT code and VASP agreed within 0.05 eV on a centre and 1 point on a share nine times in ten, but another choice of orbitals often changes a share by 10 to 60% of itself, and typically moves a centre by 0.1 eV, or by 0.3 for an early metal's d and 0.7 for a metal's p."}, "notes": ["Our DFT code projects the states on free atoms' orbitals, made orthogonal by Löwdin's method, and our own script averages over energy, so counts and shares are approximate.", "A shell's centre is the mean energy of the middle 80% of its filled states, over all its element's atoms, and its marks are the means around their 10% and 90% points. Its count includes its share of the bonds, so a formally empty shell has one too.", "Energies are from the Fermi level, and states are counted down to −12 eV, or −17 for Ce 5d and Si 3p. A shell may have gaps between its marks, so its centre is a mean and needn't be a level. Weight in a distant band can pull a mark far out, and the centre too.", "Densities of states are of both spins, and are converged to about 5%, except beside narrow peaks and in dips. Those at the Fermi level are averaged over about 0.1 eV, so beside a steep edge they take in its tail.", "The rest of the states lies in shells that aren't named, such as most elements' outer s, or in no orbital, as between the atoms. Most metals' empty p shells aren't projected on, so their neighbours' counts and shares take in part of that weight.", "The d shell of Ce is wide enough to take in part of the neighbours' states, so its weight in the filled states and at the Fermi level can be too high.", "These states are calculated without spin–orbit coupling, which would split Ce 4f.", "The remaining notes are on the crystal's structure and ground state.", "r²SCAN leaves the 4f electron of trivalent Ce at the Fermi level, which can make an insulator a metal. A partly filled 4f shell has several states in r²SCAN, and a calculation can end in one that is up to 0.1 eV per atom above the lowest.", "r²SCAN can give a metal moments that are too large, or that the real one lacks, and can choose the wrong order."], "values": {"filled_shells": {"Ce 5d": {"electrons_per_atom": 2.6, "centre_eV": -2.81, "lower_mark_eV": -8.0, "upper_mark_eV": -0.6}, "Ce 4f": {"electrons_per_atom": 1.0, "centre_eV": -0.63, "lower_mark_eV": -2.6, "upper_mark_eV": -0.1}, "Fe 3d": {"electrons_per_atom": 7.0, "centre_eV": -2.02, "lower_mark_eV": -4.0, "upper_mark_eV": -0.7}, "Si 3p": {"electrons_per_atom": 2.8, "centre_eV": -3.34, "lower_mark_eV": -6.9, "upper_mark_eV": -1.2}}, "states_at_the_fermi_level_per_eV_per_atom": 0.67, "mean_states_per_eV_per_atom_in_ranges_from_the_fermi_level": {"−1.5 to 0 eV": 0.9, "−0.3 to 0 eV": 0.63, "0 to 0.3 eV": 1.33, "0 to 1.5 eV": 2.42}, "shares_at_the_fermi_level_percent": {"Ce 4f": 59, "Fe 3d": 14, "Ce 5d": 13, "Si 3p": 9, "the rest": 5}, "states_at_the_fermi_level_per_eV_per_atom_of_its_element": {"Ce 5d": 0.36, "Ce 4f": 1.57, "Fe 3d": 0.38, "Si 3p": 0.12}}, "structure": {"cell": {"a": 4.044, "b": 4.317, "c": 8.089, "alpha": 75.62, "beta": 89.85, "gamma": 89.85}, "sites": [["Ce", "2i", 0.2484, 0.3876, 0.2079], ["Fe", "2i", 0.2504, 0.1132, 0.6118], ["Si", "2i", 0.2501, 0.0484, 0.9063], ["Si", "2i", 0.2496, 0.6744, 0.5029]], "relaxed_in": "r²SCAN", "starting_structure": "a calculated one from the Materials Project"}, "ground_state": {"method": "r²SCAN", "program": "our DFT code", "energy_above_hull_meV_per_atom": 0, "magnetic_order": "antiferromagnetic"}, "notes_on_the_results": {"notes": ["Within 1.5 eV of the Fermi level the density of states, per eV and atom and averaged over about 0.1 eV, is highest (3.63) at +0.90 eV. It stays above half of that from +0.28 to +1.28 eV. Within 1.5 eV of the Fermi level it is lowest (0.62) at −0.05 eV.", "The remaining notes are on the crystal's structure and ground state.", "The crystal's structure is within 0.1 Å of space group P2_1/m.", "The crystal's relaxation began in space group Cmcm with 8 atoms in the primitive cell, and didn't keep that symmetry.", "Against the structure on which the magnetic orders were first compared, the lowest one's relaxation shifts atoms by up to 0.35 Å."]}, "run_times": {"this_property": ["Our DFT code, r²SCAN single point with density of states (16 atoms, 180 k-points, 1,188-point k-mesh for the density of states, spin-polarised): 7.9 min on 16 vCPUs (AMD EPYC)."]}}